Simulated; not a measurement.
{"material": "amorphous Si₅₉Al₄₁ oxynitride with 38% N", "family": "silicate glasses and oxynitrides", "design": {"base": "Si", "second": "Al", "second_percent": 41, "third": null, "third_percent": 0, "fourth": null, "fourth_percent": 0, "nitrogen": 38}, "nominal_atomic_percent": {"Al": 16.35, "N": 22.85, "O": 37.28, "Si": 23.52}, "method": "One cell of this glass, which learned potentials quenched from the melt and DFT then relaxed. One cell's values scatter about the glass's. Springs kept the hot anions from pairing. So fast a quench leaves more disorder than a real glass has, and the composition may really crystallise or unmix. VASP then calculated the cells in r²SCAN+rVV10 at one k-point, without spin. A cell counts as relaxed if no force is over 0.15 eV/Å. A learned potential proposes how the ions follow a strain or a field, and directions in which it slides are pinned. That can leave one cell's modulus a fifth too high. The moduli are Voigt's averages, an upper bound. Neighbours are counted within 1.32 times the cation's usual distance to its three nearest anions, and their means are over the cations. The mean bond length averages each kind of bond's median. The formation energy is from the elements' crystals and molecules, whose runs had their own cutoff and k-meshes, with no correction. The electrons' responses are plain r²SCAN's. The spectrum is of independent electrons on a finer mesh, with the empty bands raised by HSE06's shift. Tauc's line is fitted where α is 30,000 to 200,000 per cm, and no gap is given where it ends well below the cells' lowest transitions. The index is at 633 nm, from ε∞ in a finite field, with that spectrum's dispersion.", "check_against_measurements": {"summary": "Against measurements on dense films and bulk glasses of oxides and oxynitrides, this method's mean error, and its root-mean-square error in a change, were: density 1% low and 5% (45 cases); Young's modulus 18% low and 21% (29 cases); index 1% high and 3% (34 cases); dielectric constant κ 3% low and 37% (76 cases); Tauc gap 13% low and 23% (31 cases, and 1 with no value). Over amorphous materials of all sorts, they were 1% high and 2% for 50 bond lengths, and 1% high and 13% for 53 coordination numbers. No formation energy or thermal conductivity was compared.", "properties": {"density": {"bar": "met", "least_change_taken_as_resolved": "12%"}, "Young's modulus": {"bar": "missed, with an error in a change of 21% (23% among films), against a bar of 11% and 64% for predicting no change", "least_change_taken_as_resolved": "26%"}, "refractive index": {"bar": "missed, with an error in a change of 4.1% among films, against a bar of 3.5% and 19% for predicting no change", "least_change_taken_as_resolved": "7%"}, "dielectric constant κ": {"bar": "missed, with an error in a change of 37% (45% among films), against a bar of 15% and 90% for predicting no change", "least_change_taken_as_resolved": "45%"}, "Tauc gap": {"bar": "missed, with an error in a change of 23%, against a bar of 9% and 39% for predicting no change", "least_change_taken_as_resolved": "26%"}, "mean bond length": {"bar": "missed, with an error in a change of 2.7% among films, against a bar of 2% and 22% for predicting no change", "least_change_taken_as_resolved": "4%"}, "mean coordination number": {"bar": "missed, with an error in a change of 13% (15% among films), against a bar of 10% and 69% for predicting no change", "least_change_taken_as_resolved": "17%"}}}, "atoms_in_the_cell": {"Al": 16, "N": 22, "O": 37, "Si": 23}, "density_g_per_cm3": 3.071, "youngs_modulus_gpa": 190.273, "mean_coordination": 4.205, "mean_bond_length_angstrom": 1.751, "formation_energy_ev_per_atom": -2.311, "static_dielectric_constant": 8.559, "refractive_index": 1.799, "tauc_gap_ev": 5.758, "bulk_modulus_gpa": 137.992, "shear_modulus_gpa": 74.9, "electronic_dielectric_constant": 3.173, "hse06_gap_between_levels_at_gamma_ev": 5.05, "failures": [], "structure_from_the_learned_potential": {"cubic_cell_side_angstrom": 10.221, "positions_angstrom": {"Al": [[4.901, 2.496, 1.92], [5.57, 7.408, 10.092], [0.939, 4.74, 3.082], [9.894, 2.307, 8.031], [1.638, 2.164, 1.218], [5.402, 4.687, 0.149], [4.841, 8.142, 6.818], [7.33, 1.264, 2.93], [8.758, 5.766, 4.662], [1.1, 10.116, 9.618], [6.211, 7.089, 4.413], [10.117, 7.68, 0.431], [3.717, 7.824, 3.963], [3.502, 1.786, 8.851], [2.373, 9.246, 7.539], [9.199, 2.705, 4.903]], "N": [[0.903, 8.218, 1.963], [7.516, 4.832, 8.205], [1.716, 0.208, 3.584], [6.345, 4.193, 6.044], [10.22, 6.11, 3.729], [3.138, 7.372, 7.408], [3.566, 2.375, 7.095], [9.587, 6.429, 9.376], [5.094, 3.67, 3.349], [4.879, 5.447, 8.679], [3.683, 8.953, 2.46], [7.266, 5.392, 3.587], [8.627, 7.401, 1.992], [6.178, 9.122, 0.649], [7.323, 0.261, 8.479], [9.045, 8.506, 7.464], [8.411, 2.236, 6.869], [9.83, 8.753, 4.523], [0.985, 8.42, 9.07], [3.873, 4.9, 1.223], [8.7, 4.692, 1.026], [6.457, 6.102, 0.753]], "O": [[6.389, 8.454, 2.924], [2.323, 0.489, 8.6], [2.576, 4.926, 3.555], [10.144, 2.055, 1.122], [5.892, 1.37, 6.471], [9.642, 3.619, 9.09], [1.318, 4.133, 1.411], [4.692, 6.367, 3.553], [5.676, 8.431, 8.49], [3.823, 7.456, 10.06], [7.895, 7.276, 5.23], [7.668, 2.466, 1.783], [4.068, 1.052, 4.686], [5.024, 8.356, 5.032], [8.787, 9.024, 0.06], [8.999, 4.364, 5.733], [3.094, 2.086, 2.363], [5.801, 6.652, 6.471], [9.9, 0.672, 8.826], [7.428, 2.526, 4.286], [0.924, 2.872, 7.027], [2.571, 2.837, 10.006], [9.88, 1.161, 4.895], [7.675, 9.943, 5.786], [4.764, 0.711, 9.39], [2.232, 5.434, 9.318], [5.61, 0.837, 2.468], [4.029, 9.821, 6.898], [9.809, 3.451, 3.273], [0.624, 6.627, 6.82], [5.39, 2.956, 0.329], [1.358, 9.811, 6.243], [2.539, 4.885, 6.297], [8.237, 10.117, 2.431], [1.828, 0.313, 0.938], [2.097, 2.699, 4.794], [2.369, 7.316, 4.896]], "Si": [[4.335, 1.11, 6.282], [5.261, 9.433, 2.165], [7.708, 5.844, 1.86], [4.034, 4.971, 2.919], [7.708, 8.838, 1.622], [10.029, 7.669, 3.167], [9.103, 3.152, 1.691], [3.455, 6.448, 8.861], [5.991, 5.327, 7.388], [7.824, 3.842, 6.849], [7.34, 0.906, 6.88], [10.211, 7.38, 8.122], [5.935, 9.895, 9.278], [6.444, 3.954, 4.302], [2.158, 6.473, 6.245], [0.611, 10.102, 4.852], [8.807, 4.934, 9.492], [8.66, 8.637, 5.779], [2.751, 1.527, 3.897], [8.77, 9.651, 8.74], [2.049, 9.45, 2.202], [2.309, 3.255, 6.351], [2.524, 4.461, 0.362]]}}, "structure_relaxed_by_dft": {"cubic_cell_side_angstrom": 10.226, "positions_angstrom": {"Al": [[4.907, 2.484, 1.929], [5.577, 7.417, 10.083], [0.935, 4.734, 3.086], [9.901, 2.305, 8.045], [1.654, 2.16, 1.22], [5.392, 4.7, 0.148], [4.843, 8.155, 6.815], [7.341, 1.258, 2.931], [8.758, 5.764, 4.663], [1.102, 10.122, 9.63], [6.213, 7.091, 4.423], [10.111, 7.683, 0.446], [3.722, 7.826, 3.966], [3.499, 1.789, 8.858], [2.364, 9.255, 7.55], [9.196, 2.702, 4.886]], "N": [[0.903, 8.23, 1.963], [7.529, 4.854, 8.199], [1.715, 0.216, 3.582], [6.358, 4.199, 6.045], [10.223, 6.109, 3.73], [3.138, 7.381, 7.404], [3.579, 2.388, 7.103], [9.596, 6.429, 9.391], [5.094, 3.675, 3.343], [4.883, 5.464, 8.679], [3.688, 8.95, 2.46], [7.266, 5.395, 3.586], [8.642, 7.396, 1.982], [6.187, 9.13, 0.646], [7.329, 0.268, 8.494], [9.042, 8.499, 7.476], [8.414, 2.236, 6.882], [9.837, 8.753, 4.532], [0.988, 8.425, 9.067], [3.86, 4.926, 1.222], [8.703, 4.69, 1.03], [6.46, 6.107, 0.744]], "O": [[6.392, 8.434, 2.921], [2.323, 0.494, 8.609], [2.572, 4.921, 3.559], [10.165, 2.05, 1.108], [5.896, 1.371, 6.476], [9.624, 3.612, 9.101], [1.308, 4.146, 1.412], [4.696, 6.367, 3.561], [5.687, 8.44, 8.482], [3.83, 7.477, 10.054], [7.903, 7.274, 5.234], [7.687, 2.442, 1.767], [4.07, 1.059, 4.69], [5.025, 8.373, 5.032], [8.788, 9.026, 0.068], [9.003, 4.356, 5.723], [3.103, 2.085, 2.368], [5.791, 6.655, 6.452], [9.905, 0.668, 8.827], [7.428, 2.525, 4.276], [0.933, 2.881, 7.059], [2.576, 2.848, 10.013], [9.883, 1.165, 4.908], [7.681, 9.943, 5.801], [4.763, 0.714, 9.407], [2.234, 5.443, 9.316], [5.618, 0.832, 2.466], [4.027, 9.829, 6.908], [9.81, 3.442, 3.268], [0.624, 6.63, 6.825], [5.393, 2.974, 0.343], [1.36, 9.819, 6.247], [2.539, 4.892, 6.301], [8.243, 10.107, 2.451], [1.848, 0.312, 0.94], [2.089, 2.701, 4.807], [2.367, 7.323, 4.888]], "Si": [[4.336, 1.113, 6.288], [5.268, 9.426, 2.167], [7.707, 5.844, 1.856], [4.029, 4.974, 2.917], [7.722, 8.836, 1.62], [10.042, 7.67, 3.173], [9.116, 3.146, 1.679], [3.455, 6.46, 8.857], [6.001, 5.337, 7.387], [7.835, 3.843, 6.856], [7.341, 0.907, 6.89], [10.215, 7.377, 8.133], [5.94, 9.906, 9.282], [6.441, 3.955, 4.299], [2.157, 6.483, 6.243], [0.61, 10.107, 4.853], [8.808, 4.941, 9.502], [8.668, 8.635, 5.792], [2.748, 1.533, 3.905], [8.771, 9.652, 8.748], [2.057, 9.455, 2.205], [2.312, 3.259, 6.365], [2.513, 4.474, 0.361]]}}, "run_times": ["melt and quench on the learned potential PET-MAD-S 1.6 (with VASP's single points, to correct its pressure), 6 runs (98 to 103 atoms): 3,470 to 6,660 s each on 4 vCPUs (AMD EPYC, Intel Xeon).", "r²SCAN+rVV10 relaxation in VASP, 6 runs (98 to 103 atoms): 245 to 435 s each on 16 vCPUs (AMD EPYC, Intel Xeon).", "r²SCAN response to a field in VASP, 4 runs (98 to 103 atoms): 408 to 791 s each on 16 vCPUs (AMD EPYC, Intel Xeon).", "r²SCAN+rVV10 force constants in VASP, 4 runs (98 to 103 atoms): 417 to 1,457 s each on 16 vCPUs (AMD EPYC).", "r²SCAN+rVV10 elastic constants in VASP, 6 runs (98 to 103 atoms): 491 to 799 s each on 16 vCPUs (AMD EPYC, Intel Xeon).", "HSE06 levels in VASP, 4 runs (98 to 103 atoms): 89 to 153 s each on 16 vCPUs (AMD EPYC, Intel Xeon).", "r²SCAN optical spectrum in VASP, 4 runs (98 to 103 atoms): 391 to 631 s each on 16 vCPUs (AMD EPYC, Intel Xeon)."]}